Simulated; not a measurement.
{"material": "amorphous La₆₄Hf₃₀Zr₆ oxide", "nominal_atomic_percent": {"Hf": 11.19, "La": 23.88, "O": 62.69, "Zr": 2.24}, "how_its_cells_were_made": "The learned potential PET-MAD-S 1.6 cooled 6 melts of about 100 atoms (starting temperature 4200 to 4500 K) at 93 to 99 K/ps, with its pressure corrected to DFT's, to 45% of their starting temperature, and then to 300 K in a few ps. VASP, in r²SCAN+rVV10 without spin, then relaxed each glass's atoms and volume at 0 K. Springs kept the hot anions from pairing. So fast a quench leaves more disorder than a real glass has, and the composition may really crystallise or unmix.", "cell": "Number 4 of 6. One cell's values scatter about the glass's.", "atoms_in_the_cell": {"Hf": 12, "La": 24, "O": 64, "Zr": 2}, "structure": {"method": "A learned potential's quench, last relaxed in r²SCAN+rVV10 by our DFT code.", "cubic_cell_side_angstrom": 11.567, "positions_angstrom": {"Hf": [[4.65, 8.84, 8.73], [8.34, 1.24, 7.34], [7.66, 7.24, 9.18], [7.5, 3.83, 8.94], [4.84, 5.39, 8.11], [0.21, 6.04, 2.79], [2.55, 0.94, 7.12], [7.28, 10.69, 9.5], [6.85, 6.75, 5.9], [8.12, 9.77, 6.36], [2.17, 10.75, 9.75], [1.77, 8.88, 6.82]], "La": [[2.11, 3.19, 11.51], [1.84, 4.64, 5.64], [10.93, 2.92, 2.2], [2.36, 8.91, 3.31], [5.8, 3.05, 5.19], [1.74, 6.31, 9.27], [4.48, 10.54, 0.76], [10.1, 5.52, 10.77], [10.76, 9.59, 9.02], [5.11, 6.62, 11.38], [0.09, 2.68, 8.4], [4.73, 1.61, 9.68], [8.21, 0.33, 3.19], [4.91, 10.64, 5.94], [11.37, 11.5, 5.5], [9.65, 3.52, 5.34], [3.18, 1.29, 3.54], [0.43, 11.32, 1.27], [10.49, 6.71, 6.71], [8.04, 5.65, 2.85], [6.35, 2.88, 1.39], [8.47, 9.15, 0.52], [3.58, 5.35, 2.41], [6.02, 8.58, 3.11]], "O": [[4.2, 1.35, 5.96], [2.03, 6.43, 3.73], [5.9, 11.37, 10.74], [7.66, 3.25, 10.87], [8.48, 7.99, 2.61], [6.34, 9.97, 7.83], [7.7, 3.1, 6.87], [11.31, 4.45, 6.92], [10.2, 1.42, 3.87], [0.5, 10.31, 10.8], [3.99, 6.98, 9.24], [6.15, 6.49, 4.06], [8.94, 10.89, 7.86], [6.65, 8.82, 5.36], [3.63, 9.45, 10.44], [5.46, 1.5, 3.15], [6.34, 5.53, 9.65], [1.37, 2.0, 5.91], [5.99, 5.18, 1.6], [8.25, 6.86, 11.16], [4.15, 7.89, 1.81], [1.31, 4.7, 1.68], [0.54, 4.4, 10.03], [8.49, 5.75, 5.41], [0.35, 10.12, 3.65], [7.38, 0.24, 5.81], [1.35, 6.95, 6.64], [9.31, 2.55, 9.04], [8.7, 5.47, 8.67], [7.71, 3.39, 3.73], [10.13, 5.21, 1.67], [0.11, 7.93, 1.99], [3.75, 11.1, 8.29], [9.81, 10.41, 1.94], [3.62, 3.68, 4.07], [6.04, 7.22, 7.78], [8.63, 1.79, 1.38], [3.84, 8.69, 6.84], [11.02, 2.01, 11.41], [0.93, 0.02, 8.19], [6.18, 8.57, 10.16], [9.29, 10.06, 4.77], [8.57, 9.01, 9.65], [1.71, 8.87, 8.74], [5.51, 3.49, 8.46], [10.97, 7.14, 9.31], [2.52, 10.79, 2.02], [8.9, 11.3, 10.69], [11.31, 9.26, 6.71], [7.08, 1.12, 8.89], [4.39, 10.06, 3.81], [2.21, 10.72, 5.78], [6.83, 10.28, 1.72], [2.82, 0.49, 11.06], [10.71, 7.12, 4.31], [8.46, 7.93, 7.17], [4.42, 2.64, 0.23], [2.94, 4.93, 7.74], [2.55, 2.17, 8.69], [5.57, 5.19, 6.27], [1.44, 1.85, 2.04], [11.43, 4.41, 4.07], [10.18, 1.64, 6.69], [3.23, 5.34, 11.37]], "Zr": [[10.32, 8.85, 3.32], [9.1, 1.68, 10.97]]}}, "density": {"method": "The volume that VASP's r²SCAN+rVV10 gave after the learned potential's quench.", "known_error": "It was 4% from the measured density (root mean square) in 45 oxide glasses and dense films.", "g_per_cm3": 7.17}, "thermal_conductivity": {"method": "Calculated by the harmonic theory of Allen and Feldman, in r²SCAN+rVV10 without spin, by our plane-wave PAW DFT code. That relaxed the cell's atoms again at its volume, to 0.003 eV/Å, and found its force constants by perturbation theory, at 500 eV and Γ. They were interpolated to 4×4×4 wavevectors, with the long-ranged forces of the Born charges. A mode's diffusivity sums its couplings to the others by the heat flux, and we gave that sum's delta function a Gaussian's standard deviation of 0.87 meV, which is four spacings of the lower half of the modes. The modes have Bose–Einstein statistics, and the structure is frozen at every temperature. Anharmonicity, the long free paths of sound waves, any electrons' heat and a film's interfaces are left out.", "known_error": "It usually reads low, and it failed its check on films. For about 55 bulk oxide glasses at room temperature, it gave a median 0.8 of the measured value, and 0.65 to 1.1 for eight in ten. About a quarter of those were measured as diffusivities, which we multiplied by our own heat capacities. For 19 oxide and nitride films the median was 0.8 too, but that range was 0.5 to 1.6, and it predicted the changes between one laboratory's films no better than assuming none. In–Zn and In–Ga–Zn oxides read 0.45 to 0.75, and no oxide of Hf or Zr could be checked. Other temperatures are nearly unchecked, and the cold values can be much lower still, as Si₃N₄'s was at 100 K.", "at_300_k_w_per_m_k": 0.761, "along_x_y_and_z_at_300_k_w_per_m_k": [0.806, 0.75, 0.729], "by_temperature_w_per_m_k": {"100 K": 0.42, "150 K": 0.559, "200 K": 0.654, "250 K": 0.718, "300 K": 0.761, "400 K": 0.813, "500 K": 0.84, "600 K": 0.856}}, "dielectric_response": {"method": "Perturbation theory in r²SCAN+rVV10 by our DFT code, on a shifted 2×2×2 mesh, with the ions' part from the harmonic modes at Γ. One soft mode can dominate that part in a cell.", "known_error": "These weren't themselves checked against measurements. In 356 oxide cells both constants were a median 2% above those of a method in VASP, whose static constant erred by about 25% against measured oxides. That one was 1.6 to 1.8 times too high for five of nine films with much La or Zr, and only 0.4 to 0.6 of the four highest measured constants, those of Nb₂O₅, SrTa₂O₆, LaLuO₃ and a bismuth borate.", "electronic_dielectric_constant": 4.32, "static_dielectric_constant": 26.6, "mean_born_charges_e": {"Hf": 4.65, "La": 4.17, "O": -2.58, "Zr": 4.74}}, "run_times": ["r²SCAN+rVV10 relaxation, perturbation theory with a field and Allen–Feldman sums in our DFT code (102 atoms): 911 s on 16 vCPUs (AMD EPYC)."]}